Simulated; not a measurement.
{"material": "amorphous GeSb₄Te₇", "nominal_atomic_percent": {"Ge": 8.33, "Sb": 33.33, "Te": 58.33}, "how_its_cells_were_made": "A learned potential (a NEP) cooled 6 melts of about 102 atoms (starting temperature 1200 K) at 2.1 to 6.3 K/ps, under 0.3 GPa, and another, PET-MAD, annealed them. VASP, in r²SCAN+rVV10 without spin, then relaxed each glass's atoms and volume at 0 K. The melts were cooled under a load, which was chosen to bring six trial glasses near their measured densities. So fast a quench leaves more disorder than a real glass has, and the composition may really crystallise or unmix.", "remarks": ["Some of these results are doubtful; see the notes after them."], "cell": "Number 1 of 5. One cell's values scatter about the glass's.", "atoms_in_the_cell": {"Ge": 8, "Sb": 34, "Te": 59}, "structure": {"method": "A learned potential's quench, last relaxed in r²SCAN+rVV10 by our DFT code.", "cubic_cell_side_angstrom": 15.185, "positions_angstrom": {"Ge": [[9.13, 11.36, 5.38], [3.64, 2.71, 2.8], [4.97, 8.15, 10.15], [6.56, 5.12, 2.76], [8.91, 8.33, 2.31], [13.69, 5.38, 4.49], [14.39, 12.55, 12.75], [0.33, 8.92, 14.93]], "Sb": [[7.91, 11.87, 10.3], [9.54, 7.51, 9.85], [0.68, 7.6, 11.2], [8.2, 5.36, 14.08], [13.25, 8.87, 10.7], [8.15, 9.13, 13.61], [2.2, 5.57, 6.11], [10.51, 4.73, 1.81], [4.43, 10.72, 6.99], [12.52, 1.59, 0.55], [1.52, 0.21, 10.78], [3.24, 11.83, 10.61], [6.96, 4.0, 9.41], [3.59, 1.77, 14.22], [5.94, 0.11, 11.1], [6.82, 1.81, 7.47], [11.12, 11.97, 3.66], [3.04, 13.8, 2.59], [10.96, 13.01, 15.18], [12.45, 2.43, 6.93], [14.01, 10.75, 1.08], [9.7, 13.42, 8.52], [3.91, 9.08, 14.02], [13.09, 11.12, 7.08], [6.83, 13.21, 1.23], [7.32, 1.26, 3.85], [13.53, 0.09, 9.97], [2.86, 3.99, 10.53], [4.28, 10.07, 2.61], [6.37, 6.93, 6.42], [1.99, 5.44, 14.64], [7.41, 13.4, 12.76], [0.69, 14.72, 6.16], [14.8, 2.98, 3.93]], "Te": [[12.69, 9.8, 4.57], [2.11, 7.82, 1.31], [14.23, 14.5, 3.84], [3.3, 14.12, 12.68], [12.04, 3.65, 13.84], [8.94, 11.11, 0.64], [9.98, 10.33, 11.51], [5.61, 10.26, 12.04], [11.96, 14.06, 5.43], [0.15, 2.64, 6.79], [1.49, 10.22, 12.91], [14.75, 3.37, 0.83], [12.08, 5.19, 6.53], [0.05, 13.07, 0.18], [4.78, 5.62, 8.46], [7.74, 2.92, 1.59], [10.2, 7.24, 14.65], [1.88, 4.69, 3.38], [12.35, 10.81, 13.91], [11.49, 2.39, 3.12], [1.38, 1.22, 1.09], [0.17, 7.3, 5.12], [3.22, 1.57, 8.95], [1.54, 11.75, 6.2], [4.99, 12.97, 8.65], [11.9, 6.38, 10.91], [7.52, 9.49, 4.51], [9.53, 3.22, 12.8], [1.59, 10.94, 3.51], [14.48, 6.84, 13.62], [9.01, 5.97, 3.86], [0.53, 5.23, 9.45], [7.43, 6.76, 11.66], [0.93, 12.94, 9.36], [5.39, 12.5, 3.76], [3.08, 0.38, 4.96], [12.27, 12.74, 10.07], [3.86, 7.76, 5.26], [12.83, 6.42, 2.26], [4.45, 4.21, 0.52], [3.93, 11.7, 0.34], [5.94, 2.5, 12.59], [13.7, 8.5, 7.98], [8.41, 0.82, 9.64], [9.04, 14.46, 2.56], [6.76, 9.12, 8.28], [8.96, 5.31, 7.98], [7.7, 13.33, 6.3], [5.37, 3.69, 4.8], [11.96, 2.45, 9.71], [5.07, 0.45, 1.5], [10.33, 10.55, 7.61], [9.07, 2.35, 5.83], [6.53, 8.17, 0.9], [2.78, 9.35, 8.88], [3.66, 6.44, 12.56], [1.31, 2.95, 12.7], [13.75, 15.18, 12.81], [9.96, 14.54, 13.04]]}}, "density": {"method": "The volume that VASP's r²SCAN+rVV10 gave after the learned potential's quench.", "known_error": "It was about 4% under the measured density in 32 chalcogenide glasses and films.", "g_per_cm3": 5.81}, "thermal_conductivity": {"method": "Calculated by the harmonic theory of Allen and Feldman, in r²SCAN+rVV10 without spin, by our plane-wave PAW DFT code. That relaxed the cell's atoms again at its volume, to 0.003 eV/Å, and found its force constants by perturbation theory, at 300 eV and Γ. They were interpolated to 4×4×4 wavevectors. The long-ranged forces of the Born charges are left out in this cell, where the filled and empty levels at that k-point, which may be a defect's, lie within 0.5 eV, and the levels there are smeared by 0.05 eV. A mode's diffusivity sums its couplings to the others by the heat flux, and we gave that sum's delta function a Gaussian's standard deviation of 0.26 meV, which is four spacings of the lower half of the modes. The modes have Bose–Einstein statistics, and the structure is frozen at every temperature. Anharmonicity, the long free paths of sound waves, any electrons' heat and a film's interfaces are left out.", "known_error": "It usually reads low, and it failed its check on changes. For about 35 chalcogenide glasses and films at room temperature, it gave a median of about 0.75 of the measured value, and 0.6 to 1.15 for eight in ten. Most bulk selenides read about 0.7, as did Ge₂Sb₂Te₅, the best-measured film, while one laboratory's films and two Te-rich glasses mostly read high. It followed the changes among bulk Ge–Ga–Se glasses, but among like tellurides it did worse than assuming none. Other temperatures are unchecked, and many such glasses soften or crystallise below 600 K.", "at_300_k_w_per_m_k": 0.158, "along_x_y_and_z_at_300_k_w_per_m_k": [0.157, 0.169, 0.148], "by_temperature_w_per_m_k": {"100 K": 0.148, "150 K": 0.154, "200 K": 0.156, "250 K": 0.157, "300 K": 0.158, "400 K": 0.159, "500 K": 0.159, "600 K": 0.159}}, "notes_on_the_results": {"remarks": ["5 of the 6 melts showed Bragg peaks at first, and ended amorphous only when cooled again, faster.", "1 of the 6 melts ended with crystallites or stacked layers, and is left out."]}, "run_times": ["r²SCAN+rVV10 relaxation, perturbation theory and Allen–Feldman sums in our DFT code (101 atoms): 3,141 s on 16 vCPUs (AMD EPYC)."]}